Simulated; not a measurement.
{"formula": "ZnGaAsS", "space_group": "R3m", "property": "point defect", "of": {"defect": "Ga vacancy"}, "method": {"name": "r²SCAN supercell at one k-point, searched from several starting structures in PBEsol, corrected for its size, and set against HSE06's band edges", "program": "VASP 6.6.1, with our DFT code for the band edges and the permittivity, and pydefect 0.10.1 for the correction"}, "notes": ["Charges from +1 to −3 were calculated, in a supercell of 48 atoms whose images lie 10.4 Å apart. There, at one mean-value k-point, away from Γ, VASP relaxed 21 defect structures with PBEsol, and then, with r²SCAN, the best at each charge that the defect held. A relaxation stops, often at its first step in the second functional, once it is predicted to gain under 4 meV more in the first or 8 meV in the second, and that gain is counted. One that runs out of steps may have up to 50 meV left. The size correction (after Kumagai and Oba) uses a static permittivity of 10.7 to 11.1 by axis.", "At a charge of −1 or above, the vacancy's holes can bond the anions around it in many ways. So further starting structures brought those anions together, or moved one towards the empty site. The most promising new structures, if any, were also relaxed in r²SCAN, and count where it finds them clearly lower. A still lower one isn't ruled out.", "The remaining notes are on the crystal's structure and ground state.", "The gap in r²SCAN is typically 20 to 30% too narrow, by our tests."], "caution": "Some of these results are doubtful; see the notes after them.", "structure": {"cell": {"a": 3.922, "c": 19.163}, "sites": [["Zn", "3a", 0, 0, 0], ["Ga", "3a", 0, 0, 0.4974], ["As", "3a", 0, 0, 0.8732], ["S", "3a", 0, 0, 0.3748]], "relaxed_in": "r²SCAN", "starting_structure": "a calculated one, made by putting other elements into a structure from the Materials Project or the Crystallography Open Database and relaxing it with the learned potential PET-OMat"}, "values": {"host_band_gap_eV": 1.92, "stable_charges": [1, -1, -2, -3], "further_charges_may_be_stable": true, "transition_levels": [{"charges": "+1/-1", "above_valence_band_eV": 0.54, "below_conduction_band_eV": 1.38}, {"charges": "-1/-2", "above_valence_band_eV": 0.79, "below_conduction_band_eV": 1.13}, {"charges": "-2/-3", "above_valence_band_eV": 1.37, "below_conduction_band_eV": 0.55}], "formation_energy_with_fermi_level_at_valence_band_top_eV": {"+1": 2.24, "0": 3.19, "-1": 3.32, "-2": 4.11, "-3": 5.48}, "formation_energy_with_fermi_level_in_mid_gap_eV": 2.19, "growth_for_these_energies": {"favours_the_defect": "most", "chemical_potentials_from_elements_at_0_K_eV": {"Ga": -0.91}, "in_equilibrium_with": ["the phases into which the crystal would decompose, in its place", "elemental As", "solid GaAs from the Materials Project"]}, "opposite_growth": {"chemical_potentials_from_elements_at_0_K_eV": {"Ga": 0.0}, "in_equilibrium_with": ["the phases into which the crystal would decompose, in its place", "elemental Ga"], "adds_to_formation_energy_eV": 0.91}, "unpaired_electrons": {"+1": 0, "-1": 0, "-2": 1, "-3": 0}, "capture_of_a_carrier": {"charge_before": 1, "captures": "electron", "zero_phonon_line_eV": 0.98, "relaxation_energy_eV": 0.76, "mean_phonon_energy_meV": 14, "huang_rhys_factor": 54.4, "classical_barrier_to_nonradiative_capture_eV": 0.01, "emission_peak_if_radiative_eV": null, "emission_width_at_300_K_eV": null}}, "ground_state": {"method": "r²SCAN", "program": "our DFT code", "energy_above_hull_meV_per_atom": 40, "magnetic_order": "none"}, "notes_on_the_results": {"notes": ["Aligned by the mean electrostatic potential, HSE06's valence-band top lies 0.21 eV below r²SCAN's, and its conduction-band bottom 0.23 eV above r²SCAN's, whose gap is 1.48 eV with the supercell's settings. Unless it is said below, a deep level stays put while those edges move, so its depth changes by that edge's shift.", "The level (+1/−1) takes more than one electron at once (negative U), and there the charge 0 lies 0.40 eV higher.", "At a charge of −3, its nearest S (at first 2.35 Å away) moves by under 0.05 Å on average, and its 3 nearest As (at first 2.41 Å away) move about 0.35 Å inwards. At a charge of −2, with one unpaired electron and 44% of the atoms' spin on one As, its nearest S (at first 2.35 Å away) moves by under 0.05 Å on average, and its 3 nearest As (at first 2.41 Å away) move by 0.2 to 0.4 Å inwards. At a charge of −1, its nearest S (at first 2.35 Å away) moves by under 0.05 Å on average, and its 3 nearest As (at first 2.41 Å away) move about 0.4 Å inwards. At a charge of +1, one As atom nearby moves 2.2 Å, into the empty site, and then has 1 S at 2.35 Å and 2 As at 2.47 Å.", "These energies put the crystal 40 meV per atom above its competing phases of other formulas, so it is taken as level with them, which narrows the chemical potentials' range or fixes them.", "At a charge of +1 the defect can capture an electron from the conduction-band bottom, which frees 0.98 eV. The atoms then move, by 6.7 amu^½ Å in mass-weighted distance, and give 0.76 eV to phonons, so the emission peaks at 0.21 eV. Of that relaxation, 0.06 eV is the correction for the cell's size, mostly for the ions' polarisation beyond it. The motion and its forces are only those within the cell. By the forces that set off that motion, the phonons' mean energy is 14 meV, and so the Huang–Rhys factor is 54. That makes the band 0.24 eV wide at half its height in the cold, and 0.47 eV at 300 K. The two states' parabolas cross 0.01 eV up, which is the classical barrier to capture without light. Any error in HSE06's gap passes into these energies. This capture is at the level (+1/0), 0.94 eV above the valence-band top and 0.98 eV below the conduction-band bottom. That isn't among the levels above, since the state at a charge of 0 misses being stable by 0.40 eV where it comes nearest. In that state, with one unpaired electron and 70% of the atoms' spin on one As and one S, one As atom nearby moves 1.9 Å, into the empty site, and then has 2 As at 2.49 Å and 1 S at 2.91 Å. Stiff modes rule the phonons' mean energy, so the Huang–Rhys factor is a lower bound. By these energies so much of what the capture frees goes to phonons that it would hardly give light, so its peak and width are only for information. In our tests in GaN, this method's emission peaks were 0.15 to 0.9 eV too low.", "With the Fermi level less than 0.09 eV below the conduction-band bottom its energy is below zero, so it would form until it had pushed the Fermi level back.", "The size correction reaches 2.0 eV, so the energy at a charge of −3 is less sure. No charge more positive than +1 was calculated, though one was stable low in the gap for most such vacancies that we took further, so a level may be missing. At a charge of +1 it has in effect become As on Ga's site beside a vacancy of As. No barrier to that change was calculated, so a plain vacancy may persist, with other levels. Only the nearest neighbours are listed, so longer bonds may be left out."], "on_the_method": {"known_error": "This sort of defect wasn't checked systematically, but donors' levels deeper than 0.1 eV were 0.4 eV from measured ones on average, and anion vacancies' 0.6 eV; formation energies were 0.5 eV off for Schottky and Frenkel pairs, nearly all in halides, and a like calculation of neutral oxygen vacancies was 0.8 eV off."}}, "run_times": {"this_property": ["Our DFT code, r²SCAN single point (4 atoms, 108 k-points): 7 s on 4 vCPUs (Intel Xeon).", "Our DFT code, HSE06 single point with band energies (4 atoms, 196 k-points, bands at 1 k-point): 32 s on 16 vCPUs (AMD EPYC).", "Our DFT code, r²SCAN single point with band energies (4 atoms, 256 k-points, bands at 4 k-points): 6 s on 4 vCPUs (AMD EPYC).", "Our DFT code, r²SCAN DFPT Γ-point phonons, permittivity and Born charges with their ground state (4 atoms, 256 k-points, 864-point k-mesh for the density and further k-points of its own for the field's response): 91 s on 4 vCPUs (AMD EPYC).", "pydefect, finite-size charge corrections, 24 runs: 2 to 3 s each on 4 vCPUs (AMD EPYC), summing to 60 s.", "Its runs, timed or not, include those on the perfect crystal, and any on an element, but not those behind its hull of competing phases."]}}